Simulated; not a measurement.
{"formula": "YbVO4", "space_group": "I4_1/amd", "property": "cell", "units": {"volume": "Å³ per atom", "a": "Å", "c": "Å"}, "notes": ["A calculated cell leaves out zero-point and thermal expansion, unless its method names them.", "The starting structure is a calculated one from the Materials Project, with 12 atoms in the primitive cell.", "The ground states with a U are in PBE+U (U = 2.4 eV on V).", "Each ground state has the lowest of a few collinear magnetic orders, which needn't be the real crystal's.", "A method without structure_from relaxed the crystal itself. Its time sums all of its runs on this crystal, with any search of magnetic orders. A method with structure_from starts from that ground state, whose runs its time leaves out, and so does one with relaxed_again_from, which then relaxes the crystal by its own method. Runs on elements and free atoms, which many crystals share, are mostly left out too. Machines differ, so like runs' times can differ severalfold. K-points are counted before symmetry."], "notes_on_several_methods": [{"methods": ["LDA", "AM05", "BLYP", "PBE", "PBEsol", "revPBE", "RPBE", "BEEF-vdW", "optB86b-vdW", "optB88-vdW", "PBE+D3", "rev-vdW-DF2", "revPBE+D3", "rVV10", "vdW-DF-cx", "vdW-DF2", "vdW-DF3-opt2"], "note": "The ground state's runs didn't search the filling of the open d or f shell, so a state of lower energy, perhaps with a gap, may have been missed."}], "calculated": {"the local density approximation": [{"method": "LDA", "program": "our DFT code", "values": {"volume": 12.39, "a": 6.963, "c": 6.134}, "magnetic_order": "ferromagnetic", "vCPU_hours": 4.8, "longest_run": "Our DFT code, LDA relaxation (48 atoms, 144 k-points, spin-polarised, 5 steps): 5.5 min on 16 vCPUs (AMD EPYC)"}], "GGAs": [{"method": "AM05", "program": "VASP 6.6.1", "values": {"volume": 12.95, "a": 7.072, "c": 6.212}, "magnetic_order": "ferromagnetic"}, {"method": "BLYP", "program": "our DFT code", "values": {"volume": 13.78, "a": 7.212, "c": 6.358}, "magnetic_order": "ferromagnetic", "vCPU_hours": 4.8, "longest_run": "Our DFT code, BLYP relaxation (24 atoms, 108 k-points, spin-polarised, 6 steps): 4.0 min on 16 vCPUs (AMD EPYC)"}, {"method": "PBE", "program": "our DFT code", "values": {"volume": 13.38, "a": 7.144, "c": 6.29}, "magnetic_order": "ferromagnetic", "vCPU_hours": 21, "longest_run": "Our DFT code, PBE relaxation (24 atoms, 128 k-points, spin-polarised, 6 steps): 15 min on 16 vCPUs (AMD EPYC)"}, {"method": "PBEsol", "program": "our DFT code", "notes": ["PBEsol puts Yb's filled 4f levels too high, which narrows the gap of a compound of divalent Yb or closes it, and its volume can be 10% too small."], "values": {"volume": 12.83, "a": 7.047, "c": 6.2}, "magnetic_order": "ferromagnetic", "vCPU_hours": 13, "longest_run": "Our DFT code, PBEsol relaxation (48 atoms, 144 k-points, spin-polarised, 5 steps): 11 min on 16 vCPUs (Intel Xeon)"}, {"method": "revPBE", "program": "our DFT code", "values": {"volume": 13.74, "a": 7.214, "c": 6.338}, "magnetic_order": "ferromagnetic", "vCPU_hours": 171, "longest_run": "Our DFT code, revPBE relaxation (48 atoms, 128 k-points, spin-polarised, 6 steps): 1.9 h on 32 vCPUs (AMD EPYC)"}, {"method": "RPBE", "program": "our DFT code", "values": {"volume": 13.88, "a": 7.238, "c": 6.356}, "magnetic_order": "ferromagnetic", "vCPU_hours": 26, "longest_run": "Our DFT code, RPBE relaxation (24 atoms, 108 k-points, spin-polarised, 7 steps): 11 min on 16 vCPUs (AMD EPYC)"}], "GGAs with dispersion forces": [{"method": "BEEF-vdW", "program": "VASP 6.6.1", "values": {"volume": 13.7, "a": 7.2, "c": 6.34}, "magnetic_order": "ferromagnetic, undecided"}, {"method": "optB86b-vdW", "program": "VASP 6.6.1", "values": {"volume": 13.07, "a": 7.08, "c": 6.257}, "magnetic_order": "ferromagnetic"}, {"method": "optB88-vdW", "program": "VASP 6.6.1", "values": {"volume": 13.17, "a": 7.094, "c": 6.281}, "magnetic_order": "ferromagnetic"}, {"method": "PBE+D3", "program": "our DFT code", "values": {"volume": 13.08, "a": 7.083, "c": 6.257}, "magnetic_order": "ferromagnetic", "vCPU_hours": 47, "longest_run": "Our DFT code, PBE+D3 relaxation (48 atoms, 144 k-points, spin-polarised, 6 steps): 72 min on 32 vCPUs (AMD EPYC)"}, {"method": "rev-vdW-DF2", "program": "VASP 6.6.1", "values": {"volume": 13.12, "a": 7.089, "c": 6.267}, "magnetic_order": "ferromagnetic"}, {"method": "revPBE+D3", "program": "our DFT code", "values": {"volume": 13.14, "a": 7.089, "c": 6.275}, "magnetic_order": "ferromagnetic", "vCPU_hours": 10, "longest_run": "Our DFT code, revPBE+D3 single point (24 atoms, 288 k-points, spin-polarised): 6.2 min on 32 vCPUs (AMD EPYC)"}, {"method": "rVV10", "program": "VASP 6.6.1", "values": {"volume": 13.35, "a": 7.122, "c": 6.318}, "magnetic_order": "ferromagnetic, undecided"}, {"method": "vdW-DF-cx", "program": "VASP 6.6.1", "values": {"volume": 12.95, "a": 7.063, "c": 6.228}, "magnetic_order": "ferromagnetic"}, {"method": "vdW-DF2", "program": "VASP 6.6.1", "values": {"volume": 13.92, "a": 7.217, "c": 6.412}, "magnetic_order": "ferromagnetic, undecided"}, {"method": "vdW-DF3-opt2", "program": "VASP 6.6.1", "values": {"volume": 12.99, "a": 7.063, "c": 6.248}, "magnetic_order": "ferromagnetic"}], "meta-GGAs": [{"method": "LAK", "program": "VASP 6.6.1", "values": {"volume": 13.1, "a": 7.067, "c": 6.294}, "magnetic_order": "ferromagnetic, undecided"}, {"method": "MS2", "program": "VASP 6.6.1", "values": {"volume": 12.87, "a": 7.05, "c": 6.214}, "magnetic_order": "ferromagnetic, undecided"}, {"method": "r²SCAN", "program": "our DFT code", "values": {"volume": 12.85, "a": 7.039, "c": 6.226}, "vCPU_hours": 43, "H100_GPU_hours": 0.3, "longest_run": "Our DFT code, r²SCAN relaxation (48 atoms, 4×4×4 k-mesh, spin-polarised, 6 steps): 24 min on 32 vCPUs (AMD EPYC)"}, {"method": "r²SCAN+D3", "program": "our DFT code", "values": {"volume": 12.75, "a": 7.018, "c": 6.215}, "magnetic_order": "ferromagnetic, undecided", "vCPU_hours": 63, "longest_run": "Our DFT code, r²SCAN+D3 relaxation (48 atoms, 4×4×4 k-mesh, spin-polarised, 4 steps): 38 min on 32 vCPUs (AMD EPYC)"}, {"method": "r²SCAN+D4", "program": "our DFT code", "values": {"volume": 12.79, "a": 7.023, "c": 6.226}, "magnetic_order": "ferromagnetic, undecided", "vCPU_hours": 42, "longest_run": "Our DFT code, r²SCAN+D4 relaxation (24 atoms, 63 k-points, spin-polarised, 6 steps): 20 min on 16 vCPUs (Intel Xeon)"}, {"method": "SCAN", "program": "VASP 6.6.1", "values": {"volume": 12.72, "a": 7.013, "c": 6.209}, "magnetic_order": "ferromagnetic, undecided"}], "functionals with a Hubbard U": [{"method": "PBE+U", "program": "our DFT code", "values": {"volume": 13.4, "a": 7.143, "c": 6.302}, "magnetic_order": "ferromagnetic", "vCPU_hours": 62, "longest_run": "Our DFT code, PBE+U relaxation (24 atoms, 128 k-points, spin-polarised, 7 steps): 23 min on 16 vCPUs (Intel Xeon)"}], "hybrid functionals": [{"method": "B3LYP", "program": "our DFT code", "values": {"volume": 13.21, "a": 7.104, "c": 6.281}, "magnetic_order": "ferromagnetic, undecided", "vCPU_hours": 65, "longest_run": "Our DFT code, B3LYP relaxation (24 atoms, 32 k-points, spin-polarised, 7 steps): 54 min on 16 vCPUs (AMD EPYC)"}, {"method": "HSE06", "program": "our DFT code", "values": {"volume": 12.9, "a": 7.053, "c": 6.224}, "magnetic_order": "ferromagnetic, undecided", "vCPU_hours": 56, "longest_run": "Our DFT code, HSE06 relaxation (24 atoms, 32 k-points, spin-polarised, 7 steps): 46 min on 16 vCPUs (AMD EPYC)"}, {"method": "HSE06+D3", "program": "our DFT code", "values": {"volume": 12.63, "a": 6.995, "c": 6.192}, "magnetic_order": "antiferromagnetic, undecided", "vCPU_hours": 81, "longest_run": "Our DFT code, HSE06+D3 relaxation (24 atoms, 32 k-points, spin-polarised, 6 steps): 50 min on 16 vCPUs (AMD EPYC)"}, {"method": "HSEsol", "program": "our DFT code", "values": {"volume": 12.57, "a": 6.993, "c": 6.17}, "magnetic_order": "ferromagnetic, undecided", "vCPU_hours": 85, "longest_run": "Our DFT code, HSEsol relaxation (24 atoms, 32 k-points, spin-polarised, 7 steps): 86 min on 16 vCPUs (Intel Xeon)"}, {"method": "PBE0", "program": "our DFT code", "values": {"volume": 12.9, "a": 7.052, "c": 6.224}, "magnetic_order": "ferromagnetic, undecided", "vCPU_hours": 83, "longest_run": "Our DFT code, PBE0 relaxation (24 atoms, 32 k-points, spin-polarised, 7 steps): 59 min on 16 vCPUs (AMD EPYC)"}, {"method": "r²SCAN0", "program": "our DFT code", "values": {"volume": 12.7, "a": 7.009, "c": 6.206}, "magnetic_order": "ferromagnetic, undecided", "vCPU_hours": 78, "longest_run": "Our DFT code, r²SCAN0 relaxation (24 atoms, 32 k-points, spin-polarised, 7 steps): 64 min on 16 vCPUs (AMD EPYC)"}, {"method": "r²SCANh", "program": "our DFT code", "values": {"volume": 12.79, "a": 7.025, "c": 6.22}, "magnetic_order": "ferromagnetic, undecided", "vCPU_hours": 75, "longest_run": "Our DFT code, r²SCANh relaxation (24 atoms, 32 k-points, spin-polarised, 7 steps): 76 min on 16 vCPUs (AMD EPYC)"}]}, "without_a_value": [{"methods": ["revTPSS in VASP"], "why": "It gave no result. It was stopped before it finished."}, {"methods": ["r²SCAN-L in VASP"], "why": "Our set-up doesn't run it."}, {"methods": ["OFR2 in VASP"], "why": "Our set-up doesn't run it."}]}